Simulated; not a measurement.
{"formula": "CePdIn", "space_group": "P-62m", "property": "electric field gradients and quadrupole couplings", "method": {"name": "r²SCAN", "program": "our DFT code", "known_error": "In our tests on 74 crystals, none a known magnet or with a U, 83 quadrupole couplings lay typically 10% from the measured ones, but small ones can be far off, and in four salts with nearly degenerate d orbitals Fe's Mössbauer splittings were mostly 1.6 to 3 times too large."}, "notes": ["The gradients are for atoms at rest. Vzz is the tensor's principal value of largest size. A coupling is the size of eQVzz/h, for the isotope's tabulated quadrupole moment Q (Stone, IAEA, INDC(NDS)-0833, 2021). A site's number counts its element's sites in the structure's order.", "Spin–orbit coupling is left out, which can move the gradients at and beside Ce and In. In our tests it moved some heavy elements' by next to nothing, and Bi's in Bi₂Se₃ by over half.", "The gradients are those of the magnetic state, whose order, uneven filling of the orbitals or slight distortion can give a site a gradient or an asymmetry that the structure's symmetry forbids. Where it makes a site's atoms differ, the largest is given. An NQR line leaves out the hyperfine field of that order, which would split it.", "The remaining notes are on the crystal's structure and ground state.", "r²SCAN leaves the 4f electron of trivalent Ce at the Fermi level, which can make an insulator a metal. A partly filled 4f shell has several states in r²SCAN, and a calculation can end in one that is up to 0.1 eV per atom above the lowest.", "r²SCAN can give a metal moments that are too large, or that the real one lacks, and can choose the wrong order."], "caution": "Some of these results are doubtful; see the notes after them.", "values": {"sites": {"Ce": {"Vzz_1e21_V_per_m2": null}, "Pd1": {"Vzz_1e21_V_per_m2": 3.71, "asymmetry": 0.0, "isotope": "105Pd", "quadrupole_coupling_size_MHz": 59.1, "highest_NQR_line_MHz": 17.7}, "Pd2": {"Vzz_1e21_V_per_m2": 17.7, "asymmetry": 0.0, "isotope": "105Pd", "quadrupole_coupling_size_MHz": 283, "highest_NQR_line_MHz": 84.8}, "In": {"Vzz_1e21_V_per_m2": -4.21, "asymmetry": 0.37, "Vzz_axis": "at right angles to c", "isotope": "115In", "quadrupole_coupling_size_MHz": 78.6, "highest_NQR_line_MHz": 13.0}}}, "structure": {"cell": {"a": 7.78, "c": 4.019}, "sites": [["Ce", "3f", 0.414, 0, 0], ["Pd", "1a", 0, 0, 0], ["Pd", "2d", "1/3", "2/3", 0.5], ["In", "3g", 0.7498, 0, 0.5]], "relaxed_in": "r²SCAN", "starting_structure": "a measured one from the Crystallography Open Database"}, "ground_state": {"method": "r²SCAN", "program": "our DFT code", "energy_above_hull_meV_per_atom": 0, "magnetic_order": "antiferromagnetic", "kind_of_order_is_decided_in_this_method": false}, "notes_on_the_results": {"notes": ["In 10²¹ V/m², Vzz comes out as +3.46 (asymmetry 0.90) at Ce. That isn't given as a value, since the f shell may be partly filled, and this calculation can't be relied on for which of its orbitals are filled.", "By Löwdin's projections, In's p orbital along the axis of Vzz holds 0.81 electrons, and the two across it 0.72 each on average. These counts move charge from anions to cations, so they compare only between sites with like neighbours, and to about 0.03 electron. In our tests an imbalance of under 0.2 electron followed the gradient poorly.", "The gradient at Pd1 and Pd2 is what is left of large parts that cancel. In our repeats of gradients over 0.3 × 10²¹ V/m² that passed our other checks, our DFT code's and VASP's sizes differed by over a quarter at 3 of 36 sites of Pd and 12 of 55 of Pt.", "At Pd1 and Pd2, a coarser mesh of k-points may change the gradient by up to a quarter, or by 0.04 × 10²¹ V/m² where it is small.", "Where the asymmetry is near 1, Vzz's sign and axis say little.", "The remaining notes are on the crystal's structure and ground state.", "Learned potentials relaxed some other structures of this formula and put them higher, and DFT didn't calculate them, so one may still be lower.", "The magnetic order is undecided, since the lowest states are too close to rank with confidence."]}, "run_times": {"this_property": ["Our DFT code, r²SCAN single point with electric field gradients, 2 runs (18 atoms, spin-polarised): 4.0 min (294 k-points) and 5.3 min (8×8×8 k-mesh) on 16 vCPUs (AMD EPYC).", "Our DFT code, r²SCAN single point (18 atoms, 7×7×7 k-mesh, spin-polarised): 3.9 min on 16 vCPUs (AMD EPYC).", "Together these used 3.5 vCPU-hours."]}}